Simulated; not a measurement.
{"formula": "YbCd2", "space_group": "P6_3/mmc", "property": "relaxed structure and formation energy", "method": {"name": "r²SCAN", "program": "dft", "known_error": "On alloys and other crystals with few anions or none in our tests, it missed measured formation enthalpies by 0.05 eV per atom and volumes by 1.5% on average. Its competing phases and elements may have used any of our builds. Put on one zero, their energies agreed within 0.13 meV per atom in nine of ten, but about one magnetic run in fifty ended in another state."}, "notes": ["A learned potential took the relaxation's first steps, and DFT finished it. No distortion of lower symmetry was looked for, except any that an order of spins or orbitals brings, so the crystal may be unstable against one.", "The hull is built from a list of measured and predicted phases of these elements, in the same method. Most of those were relaxed by a learned potential and then loosely by DFT, which in a few left the potential's cell as it was.", "The states at the Fermi level are averaged over about 0.1 eV.", "A label such as Cd1 counts that element's sites, in the structure's order.", "The formation energy is relative to fcc Yb and hcp Cd.", "r²SCAN binds trivalent Yb too weakly, by about 0.6 eV for each Yb atom beyond its usual error, and divalent YbCl₂ by 0.4, in our tests against measurement. It also puts Yb's filled 4f levels too high, which narrows the gap of a compound of divalent Yb or closes it."], "values": {"formation_energy_eV_per_atom": -0.36, "energy_above_hull_meV_per_atom": 5, "cohesive_energy_eV_per_atom": 1.75, "band_gap_eV": 0.0, "states_at_fermi_level_per_eV_per_atom": 0.72, "unenhanced_sommerfeld_coefficient_mJ_per_K2_per_mol_of_atoms": 1.69, "density_g_per_cm3": 9.12, "volume_Å3_per_atom": 24.15, "magnetic_order": "none", "formation_energy_with_spin_orbit_eV_per_atom": -0.36, "band_gap_with_spin_orbit_eV": 0.0, "states_at_fermi_level_with_spin_orbit_per_eV_per_atom": null, "dimensions_of_bonding": 3, "is_polar": false, "nearest_neighbours_Å": {"Cd–Cd": 2.9, "Yb–Cd": 3.38}, "neighbours": {"Yb": "12 Cd (3 at 3.38 and 9 at 3.48 Å) and 4 Yb at 3.61 Å", "Cd1": "6 Cd at 2.95 Å and 6 Yb at 3.48 Å [icosahedron]", "Cd2": "6 Cd (2 at 2.90, 2 at 2.95 and 2 at 3.04 Å) and 6 Yb (2 at 3.38 and 4 at 3.48 Å) [icosahedron]"}, "lowest_mixture_of_other_formulas": [{"formula": "YbCd3", "space_group": "Pnma", "share_of_atoms": 0.667, "formation_energy_eV_per_atom": -0.299, "structure_is_by_analogy": true}, {"formula": "YbCd", "space_group": "Pm-3m", "share_of_atoms": 0.333, "formation_energy_eV_per_atom": -0.409, "structure_is_from": "the Materials Project"}], "energy_above_that_mixture_meV_per_atom": -24}, "structure": {"cell": {"a": 5.939, "c": 9.488}, "sites": [["Yb", "4f", "1/3", "2/3", 0.0598], ["Cd", "2a", 0, 0, 0], ["Cd", "6h", 0.8296, 0.6592, 0.25]], "relaxed_in": "r²SCAN", "before_relaxation": {"source": "a calculated one from the Materials Project", "space_group": "P6_3/mmc", "cell": {"a": 5.944, "c": 9.985}, "sites": [["Yb", "4f", "1/3", "2/3", 0.0587], ["Cd", "2a", 0, 0, 0], ["Cd", "6h", 0.8297, 0.6594, 0.25]]}}, "notes_on_the_results": {"notes": ["The values with spin–orbit coupling rest on a further run, with no atom moved. All the others leave it out. The states vary steeply with energy near the Fermi level, so their average can be far from the density at that level itself.", "The crystal lies 5 meV per atom above another structure of this formula, one built by analogy in space group P6/mmm. That structure has a formation energy of −0.365 eV per atom and 24.4 Å³ per atom, and is listed with 3 atoms in its primitive cell. On its own mesh of k-points, that structure's gap is zero in r²SCAN.", "The relaxed crystal is itself among the listed phases, one from the Materials Project, and the Materials Project or the COD lists a sample in its space group.", "No lower state came from starting with parallel or opposed spins."]}, "run_times": {"relaxation_and_ground_state": ["r²SCAN single point, 9 runs (12 atoms): from 14 s (144 k-points, light settings) to 38 s (486 k-points) on 4 vCPUs (AMD EPYC), summing to 3.8 min.", "r²SCAN single point, 2 runs (24 atoms, 72 k-points, spin-polarised, light settings): 25 to 26 s each on 16 vCPUs (AMD EPYC).", "r²SCAN relaxation, 2 runs (12 atoms): 12 s (144 k-points, 5 steps) and 15 s (486 k-points, 4 steps) on 16 vCPUs (AMD EPYC).", "r²SCAN single point with band energies (12 atoms, 245 k-points, bands at 88 k-points): 15 s on 16 vCPUs (AMD EPYC).", "r²SCAN single point with density of states (12 atoms, 75 k-points, 600-point k-mesh for the density of states): 24 s on 4 vCPUs (AMD EPYC).", "r²SCAN+SOC single point with density of states (12 atoms, 75 k-points, 600-point k-mesh for the density of states): 31 s on 16 vCPUs (AMD EPYC).", "Together these used 50 vCPU-minutes."]}}